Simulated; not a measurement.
{"material": "amorphous Ta₀.₇Si₀.₃O₂.₃₅ on 4H-SiC", "family": "amorphous insulators on GaN and silicon carbide", "design": {"channel": "4H-SiC", "host": "Ta", "guest": "Si", "share": 0.3, "nitrogen": 0}, "what": "one cell of amorphous Ta₀.₇Si₀.₃O₂.₃₅", "formula": "Ta22O73Si9", "method": "Quenched from the melt with the learned potential PET-MAD, which also gave the vibrations, and relaxed with its cell in r²SCAN (our DFT code). The gap with vibrations is from one snapshot, so its difference from the gap at rest is noisy. A gap is at Γ. It passes over one filled level for every 20 anions, and up to as many empty ones that are spread over fewer than ten atoms. The optical permittivity is from r²SCAN in VASP.", "check_against_measurements": {"summary": "Barriers for holes were compared with 18 photoemission values from three groups, mostly of simple oxides on GaN. A change of insulator within one group's values was 0.63 eV off, against 1.03 eV for predicting no change, but among the metal oxides alone it was hardly better than predicting no change. Barriers for electrons failed the same check (1.6 eV off, no better than no change), and oxynitrides, the interface's own dipole and the other properties are unchecked.", "properties": {"barrier for holes": {"bar": "missed, with an error in a change of 0.63 eV, where 0.5 was allowed and predicting no change gives 1.03", "least_change_taken_as_resolved": "0.65 eV"}}, "failed": {"barrier for electrons": "an error in a change of 1.63 eV, against a bar of 0.50 and 1.60 for predicting no change"}}, "known_limit": "Against 12 measured cases on GaN and SiC, ten of this method's conduction edges were within about 0.8 eV, as often high as low. MgO's was about 3 eV too low, and that of an oxide of Al and Ti 1.5 eV too high. So a change in the barrier for electrons between insulators was no better than predicting none.", "caveats": ["By our own rule, a cell is partly crystallised if its cations' strongest Bragg peak is over half a perfect crystal's. Glassy ones have 0.15 to 0.4 of it, and some lie between.", "The hybrid's gaps of these glasses can miss those of real films by about 2 eV either way. Silica's is 9.9 eV against a measured 8.9 (Afanas'ev and Stesmans, 2000), and MgO's barriers on GaN are 2.3 eV for holes and 0.1 for electrons, against a measured 1.2 and 2.8 (Supardan and colleagues, 2019)."], "quench_ps": 14.1, "partly_crystallised": false, "density_g_cm3": 5.248, "optical_permittivity_zz": 3.191, "gap_ev": {"r2scan": 4.128, "hse06": 5.226, "dielectric_dependent_pbe0": 6.598, "dielectric_dependent_pbe0_with_vibrations": 6.054}, "cations": {"Si": {"anions_around": 4.0, "median_bond_angstrom": 1.626}, "Ta": {"anions_around": 5.273, "median_bond_angstrom": 1.927}}, "largest_force_left_ev_angstrom": 0.04, "structure_from_learned_potential": {"lattice_angstrom": [[11.953, 0.0, 0.0], [0.0, 11.953, 0.0], [0.0, 0.0, 11.953]], "sites_fractional": [["O", 0.2792, 0.7159, 0.8034], ["O", 0.3445, 0.1979, 0.3168], ["O", 0.136, 0.3167, 0.5941], ["O", 0.1368, 0.5424, 0.2795], ["O", 0.3797, 0.9307, 0.0731], ["O", 0.3927, 0.9181, 0.459], ["O", 0.6173, 0.9222, 0.035], ["O", 0.394, 0.5213, 0.8546], ["Ta", 0.6045, 0.6422, 0.5949], ["O", 0.3283, 0.082, 0.8701], ["Ta", 0.808, 0.7327, 0.4372], ["O", 0.7263, 0.8747, 0.8096], ["O", 0.8709, 0.1324, 0.3771], ["Ta", 0.8986, 0.9941, 0.3043], ["O", 0.6483, 0.6667, 0.7393], ["O", 0.8639, 0.0287, 0.6707], ["Ta", 0.2973, 0.4968, 0.2847], ["O", 0.9999, 0.1406, 0.5449], ["O", 0.7362, 0.7924, 0.5823], ["O", 0.9493, 0.2939, 0.1687], ["Si", 0.624, 0.3158, 0.6894], ["Ta", 0.3687, 0.759, 0.447], ["Ta", 0.897, 0.4708, 0.99], ["O", 0.7948, 0.7709, 0.9946], ["O", 0.864, 0.322, 0.9761], ["O", 0.9865, 0.5178, 0.8656], ["Ta", 0.1689, 0.7842, 0.6869], ["O", 0.1018, 0.8534, 0.5579], ["O", 0.3579, 0.6123, 0.3715], ["O", 0.2208, 0.8203, 0.3677], ["Si", 0.1365, 0.9058, 0.4379], ["O", 0.784, 0.0922, 0.0229], ["O", 0.6282, 0.9992, 0.6052], ["O", 0.5459, 0.3799, 0.7812], ["O", 0.0179, 0.1404, 0.9565], ["O", 0.5415, 0.2962, 0.5789], ["Si", 0.8759, 0.5971, 0.2224], ["O", 0.1561, 0.6236, 0.9716], ["O", 0.2839, 0.7309, 0.5733], ["Si", 0.9447, 0.2224, 0.4519], ["O", 0.5089, 0.0973, 0.4415], ["O", 0.3372, 0.1801, 0.5363], ["O", 0.4943, 0.5368, 0.6399], ["Ta", 0.0365, 0.3895, 0.2516], ["Ta", 0.7485, 0.6908, 0.8641], ["Si", 0.4433, 0.4598, 0.7422], ["Si", 0.3639, 0.989, 0.7741], ["O", 0.2671, 0.9193, 0.7177], ["O", 0.2129, 0.1776, 0.0924], ["O", 0.8204, 0.5346, 0.1161], ["Ta", 0.3047, 0.633, 0.9257], ["O", 0.0829, 0.647, 0.7004], ["Ta", 0.5024, 0.8371, 0.9691], ["Ta", 0.0531, 0.9865, 0.8858], ["O", 0.9104, 0.2511, 0.7132], ["O", 0.8164, 0.8922, 0.3977], ["O", 0.4197, 0.1686, 0.0855], ["O", 0.9434, 0.6985, 0.4727], ["O", 0.7724, 0.5455, 0.9116], ["O", 0.9221, 0.939, 0.9508], ["O", 0.034, 0.4809, 0.0894], ["O", 0.0545, 0.0799, 0.7544], ["Ta", 0.1256, 0.6232, 0.1324], ["Si", 0.9718, 0.5803, 0.744], ["O", 0.2982, 0.0033, 0.2628], ["O", 0.8764, 0.6772, 0.7658], ["O", 0.0342, 0.934, 0.3519], ["O", 0.4539, 0.9057, 0.838], ["O", 0.7886, 0.6741, 0.289], ["Si", 0.9596, 0.1298, 0.6734], ["O", 0.7123, 0.5992, 0.4948], ["O", 0.0763, 0.8547, 0.7991], ["O", 0.9332, 0.4778, 0.6613], ["O", 0.5129, 0.7402, 0.516], ["O", 0.4177, 0.7894, 0.2746], ["O", 0.953, 0.0759, 0.1748], ["O", 0.1719, 0.977, 0.9884], ["Ta", 0.3468, 0.0645, 0.4148], ["O", 0.1813, 0.7741, 0.1489], ["O", 0.9258, 0.494, 0.2985], ["Ta", 0.3032, 0.8579, 0.2064], ["O", 0.8104, 0.9204, 0.1832], ["Ta", 0.3282, 0.2616, 0.1819], ["O", 0.9796, 0.6755, 0.1784], ["O", 0.737, 0.3879, 0.6735], ["O", 0.5908, 0.7214, 0.93], ["O", 0.3391, 0.394, 0.6878], ["O", 0.1959, 0.3554, 0.2163], ["Ta", 0.746, 0.9247, 0.6667], ["Ta", 0.7798, 0.9264, 0.034], ["Ta", 0.5323, 0.1329, 0.592], ["Ta", 0.2758, 0.3269, 0.5578], ["O", 0.0341, 0.2888, 0.3747], ["Si", 0.8673, 0.3608, 0.6414], ["O", 0.6461, 0.1836, 0.7075], ["O", 0.3884, 0.7297, 0.0163], ["O", 0.2814, 0.4099, 0.4236], ["O", 0.4051, 0.3986, 0.2111], ["O", 0.1981, 0.0244, 0.4604], ["Ta", 0.9122, 0.1786, 0.0567], ["O", 0.8683, 0.317, 0.5121], ["Ta", 0.3044, 0.0702, 0.0241], ["O", 0.4317, 0.0657, 0.6888], ["O", 0.284, 0.5687, 0.1356]]}, "structure_after_r2scan": {"lattice_angstrom": [[12.331, -0.149, 0.096], [-0.149, 11.855, 0.042], [0.096, 0.042, 11.693]], "sites_fractional": [["O", 0.2853, 0.7107, 0.8065], ["O", 0.3397, 0.2066, 0.3148], ["O", 0.1286, 0.3567, 0.6066], ["O", 0.1399, 0.5512, 0.2671], ["O", 0.3739, 0.9391, 0.0639], ["O", 0.3793, 0.9262, 0.465], ["O", 0.6219, 0.9173, 0.0425], ["O", 0.3867, 0.5103, 0.8631], ["Ta", 0.5985, 0.6383, 0.5888], ["O", 0.3207, 0.0927, 0.8553], ["Ta", 0.8001, 0.713, 0.4496], ["O", 0.7628, 0.8544, 0.7579], ["O", 0.8828, 0.1246, 0.3945], ["Ta", 0.9057, 0.9888, 0.3143], ["O", 0.6685, 0.6304, 0.7288], ["O", 0.87, 0.0395, 0.6553], ["Ta", 0.2938, 0.504, 0.2741], ["O", 0.0213, 0.1569, 0.5534], ["O", 0.6958, 0.7782, 0.5654], ["O", 0.958, 0.2883, 0.1714], ["Si", 0.6261, 0.3077, 0.7086], ["Ta", 0.3669, 0.7673, 0.4443], ["Ta", 0.8903, 0.4707, 0.9893], ["O", 0.7804, 0.7745, 0.9901], ["O", 0.8565, 0.3172, 0.9814], ["O", 0.9869, 0.5127, 0.8679], ["Ta", 0.1771, 0.7758, 0.6929], ["O", 0.1025, 0.8391, 0.5615], ["O", 0.3513, 0.6262, 0.3498], ["O", 0.2189, 0.8173, 0.3625], ["Si", 0.1336, 0.8933, 0.4379], ["O", 0.785, 0.0837, 0.0382], ["O", 0.6535, 0.0111, 0.5802], ["O", 0.5442, 0.3826, 0.7858], ["O", 0.0122, 0.1378, 0.9614], ["O", 0.5731, 0.2901, 0.5796], ["Si", 0.8861, 0.6005, 0.2208], ["O", 0.1535, 0.6309, 0.9583], ["O", 0.2825, 0.7274, 0.5722], ["Si", 0.9521, 0.2258, 0.4609], ["O", 0.4857, 0.1155, 0.4497], ["O", 0.2883, 0.1888, 0.5318], ["O", 0.4822, 0.5444, 0.6496], ["Ta", 0.0411, 0.3964, 0.2472], ["Ta", 0.7574, 0.6978, 0.8433], ["Si", 0.4407, 0.4547, 0.7474], ["Si", 0.363, 0.9956, 0.7653], ["O", 0.2701, 0.9168, 0.716], ["O", 0.2138, 0.1833, 0.0852], ["O", 0.8219, 0.5335, 0.1225], ["Ta", 0.3091, 0.6266, 0.936], ["O", 0.091, 0.6374, 0.7021], ["Ta", 0.5083, 0.8445, 0.9596], ["Ta", 0.0497, 0.9751, 0.8956], ["O", 0.9221, 0.2489, 0.7289], ["O", 0.8319, 0.8891, 0.4559], ["O", 0.4135, 0.177, 0.076], ["O", 0.9172, 0.6706, 0.5127], ["O", 0.7804, 0.5532, 0.9118], ["O", 0.9228, 0.9295, 0.9728], ["O", 0.0281, 0.4815, 0.088], ["O", 0.0516, 0.0684, 0.761], ["Ta", 0.1224, 0.6315, 0.1172], ["Si", 0.9774, 0.5761, 0.7433], ["O", 0.2919, 0.0126, 0.2622], ["O", 0.8919, 0.6777, 0.7644], ["O", 0.0292, 0.9118, 0.3534], ["O", 0.455, 0.9265, 0.836], ["O", 0.8065, 0.6816, 0.2913], ["Si", 0.9692, 0.1314, 0.6789], ["O", 0.6945, 0.5817, 0.4829], ["O", 0.0838, 0.8459, 0.8105], ["O", 0.9292, 0.4749, 0.6639], ["O", 0.5009, 0.73, 0.5066], ["O", 0.4189, 0.8109, 0.2718], ["O", 0.9516, 0.0683, 0.1858], ["O", 0.1693, 0.9809, 0.9918], ["Ta", 0.3295, 0.076, 0.4218], ["O", 0.1892, 0.7767, 0.1395], ["O", 0.9361, 0.5015, 0.3009], ["Ta", 0.303, 0.8687, 0.2044], ["O", 0.8021, 0.9094, 0.215], ["Ta", 0.325, 0.2674, 0.175], ["O", 0.9809, 0.6829, 0.1633], ["O", 0.745, 0.3675, 0.7023], ["O", 0.5974, 0.7498, 0.8893], ["O", 0.348, 0.379, 0.6872], ["O", 0.1945, 0.3596, 0.2135], ["Ta", 0.7709, 0.9234, 0.6152], ["Ta", 0.7794, 0.9194, 0.0565], ["Ta", 0.5502, 0.1275, 0.5932], ["Ta", 0.2609, 0.3419, 0.5588], ["O", 0.0325, 0.3002, 0.3788], ["Si", 0.869, 0.353, 0.6565], ["O", 0.6229, 0.1751, 0.7416], ["O", 0.4068, 0.7288, 0.01], ["O", 0.2785, 0.424, 0.4186], ["O", 0.3985, 0.4089, 0.199], ["O", 0.1855, 0.0174, 0.4558], ["Ta", 0.9092, 0.1795, 0.0592], ["O", 0.8673, 0.3076, 0.5247], ["Ta", 0.3019, 0.0765, 0.0132], ["O", 0.4278, 0.0675, 0.6681], ["O", 0.2782, 0.568, 0.1071]]}, "run_times": ["r²SCAN and HSE06 on the channel's crystal in our DFT code (8 atoms): 8 s on 16 vCPUs (Intel Xeon).", "melt, quench and vibrations of the glass with PET-MAD, 6 runs (104 atoms): 1,249 to 1,874 s each on 4 vCPUs (AMD EPYC, Intel Xeon).", "r²SCAN relaxation of the glass in our DFT code, 6 runs (104 atoms): 142 to 403 s each on 16 vCPUs (AMD EPYC, Intel Xeon).", "levels of the glass in our DFT code, once with HSE06 and twice with dielectric-dependent PBE0, 6 runs (104 atoms): 232 to 567 s each on 16 vCPUs (AMD EPYC, Intel Xeon).", "melt and quench of the insulator on the channel with PET-MAD, 10 runs (277 atoms): 1,370 to 3,305 s each on 16 vCPUs (AMD EPYC).", "r²SCAN relaxation of the stack in our DFT code, 10 runs (373 atoms): 238 to 424 s each on 16 vCPUs (AMD EPYC, Intel Xeon)."]}